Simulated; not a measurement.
{"formula": "GdAg3Cl6", "space_group": "C2", "property": "magnetic ground state among collinear orders", "method": {"name": "r²SCAN+rVV10", "program": "dft", "known_error": "On compounds whose moments are Gd's in our tests, it told rightly whether a magnet has a net moment or is an antiferromagnet in 74 of 88, and gave a net moment to 14 of the 68 antiferromagnets. Its competing phases and elements may have used any of our builds. Put on one zero, their energies agreed within 0.13 meV per atom in nine of ten, but about one magnetic run in fifty ended in another state."}, "notes": ["The moments are spins alone, and a site's is that within a sphere whose radius is about 0.4 of its atom's shortest bond.", "The gap of a halide in r²SCAN+rVV10 is typically 25 to 35% too narrow, by our tests."], "caution": "Some of these results are doubtful; see the notes after them.", "structure": {"cell": {"a": 6.753, "b": 11.695, "c": 6.624, "beta": 110.03}, "sites": [["Ag", "2a", 0, 0, 0], ["Ag", "2a", 0, 0.3356, 0], ["Ag", "2b", 0, 0.8364, 0.5], ["Gd", "2a", 0, 0.6649, 0], ["Cl", "4c", 0.243, 0.8288, 0.2497], ["Cl", "4c", 0.2464, 0.5039, 0.2496], ["Cl", "4c", 0.2545, 0.1678, 0.2443]], "relaxed_in": "r²SCAN+rVV10", "starting_structure": "a calculated one, made by putting other elements into a structure from the Materials Project or the Crystallography Open Database and relaxing it with the learned potential PET-OMat"}, "values": {"magnetic_order": "ferromagnetic", "kind_of_order_is_decided_in_this_method": false, "net_moment_μB_per_formula_unit": 7.0, "magnetisation_T": 0.33, "site_moments_μB": {"Gd": 6.94}}, "ground_state": {"method": "r²SCAN+rVV10", "program": "dft", "energy_above_hull_meV_per_atom": 42}, "notes_on_the_results": {"notes": ["The lowest orders that were compared lie within 1 meV per magnetic atom of each other, so in this method the crystal would order only below about 10 K, if at all, unless other pairs of spins couple more strongly.", "The magnetic order is undecided, since the lowest states are too close to rank with confidence. One of them has opposed spins and no net moment, and the values are for another.", "This is the lowest state found from six collinear starts. With the full k-points, and relaxed only where that promised a gain, the best other state, in which the share of Gd–Gd pairs that are opposed is all at 6.62 Å and 2/3 at 6.75 Å, lies within 0.1 meV per Gd of it."]}}